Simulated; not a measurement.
{"formula": "BaSrZnP2", "space_group": "Cmc2_1", "property": "Seebeck coefficient against doping and temperature", "of": {"carriers": "electrons"}, "method": {"name": "Boltzmann equation at a constant relaxation time, on HSE06's bands with spin–orbit coupling, as our own script fitted them to its levels and r²SCAN's", "program": "The DFT code and BoltzTraP2 26.3.1", "known_error": "In our tests on 16 doped crystals with gaps under 1 eV in r²SCAN, it missed 66 measured coefficients by 20 μV/K in the median, and nine in ten by under 70. Our checks add no k-points between the lines that a note describes, so a value can occasionally be off by several times what they show, above all where many bands cross near an edge, as in a supercell."}, "notes": ["Each mass is that of one parabolic band with as many electrons and the same conductivity or Seebeck coefficient.", "The values without an axis are for grains of all orientations side by side.", "While one sign of carrier conducts, the coefficient depends on how the relaxation time changes with energy, and not on its length. The second set of values has scattering in proportion to the density of states, which in doped crystals missed measurements by more, nearly always falling short, and sometimes had the wrong sign.", "The highest power factor is sought among the dopings of 10¹⁷ to 10²¹ per cm³ that give the coefficient the carriers' own sign, and leave the Fermi level within 0.5 eV of the gap.", "Doping only moves the Fermi level in the static crystal's bands, which is crude at 10²¹ per cm³. Phonon drag and polarons are left out, and whether the crystal can be so doped or so heated isn't calculated."], "caution": "The crystal's structure or ground state is in some doubt; see the notes after the results.", "values": {"net_doping_per_cm3": [1e+18, 1e+19, 1e+20, 1e+21], "seebeck_coefficient_microvolt_per_K": {"300 K": [-396, -206, -70, null], "600 K": [-493, -298, -129, null], "900 K": [-552, -356, -176, -68]}, "seebeck_coefficient_with_scattering_by_density_of_states_microvolt_per_K": {"300 K": [-346, -160, -32, null], "600 K": [-433, -239, -75, null], "900 K": [-486, -290, -112, 3]}, "seebeck_coefficient_by_axis_microvolt_per_K": {"a": {"300 K": [-396, -207, -71, null], "600 K": [-494, -299, -131, null], "900 K": [-555, -358, -178, -63]}, "b": {"300 K": [-391, -201, -51, null], "600 K": [-471, -275, -97, null], "900 K": [-523, -327, -147, null]}, "c": {"300 K": [-396, -208, -76, null], "600 K": [-499, -305, -138, null], "900 K": [-559, -363, -180, -64]}}, "conductivity_over_relaxation_time_1e18_per_ohm_m_s": {"300 K": [0.08, 0.78, 7.1, null], "600 K": [0.074, 0.73, 6.8, null], "900 K": [0.068, 0.68, 6.3, 43]}, "conductivity_over_relaxation_time_by_axis_1e18_per_ohm_m_s": {"a": {"300 K": [0.17, 1.7, 15, null], "600 K": [0.16, 1.6, 15, null], "900 K": [0.15, 1.5, 14, 96]}, "b": {"300 K": [0.027, 0.27, 2.1, null], "600 K": [0.023, 0.23, 1.8, null], "900 K": [0.019, 0.18, 1.5, null]}, "c": {"300 K": [0.041, 0.41, 3.8, null], "600 K": [0.039, 0.39, 3.8, null], "900 K": [0.038, 0.37, 3.6, 23]}}, "undoped_seebeck_coefficient_microvolt_per_K": {"600 K": -309, "900 K": -235}, "undoped_seebeck_coefficient_with_scattering_by_density_of_states_microvolt_per_K": {"600 K": -601, "900 K": -509}, "undoped_seebeck_coefficient_by_axis_microvolt_per_K": {"a": {"600 K": -470, "900 K": -381}, "b": {"600 K": 128, "900 K": 104}, "c": {"600 K": -94, "900 K": -4}}, "undoped_conductivity_over_relaxation_time_1e18_per_ohm_m_s": {"600 K": 1.6e-05, "900 K": 0.0021}, "undoped_conductivity_over_relaxation_time_by_axis_1e18_per_ohm_m_s": {"a": {"600 K": 3.2e-05, "900 K": 0.004}, "b": {"600 K": 7e-06, "900 K": 0.00078}, "c": {"600 K": 1e-05, "900 K": 0.0014}}, "undoped_carriers_of_each_sign_per_cm3": {"600 K": 140000000000000.0, "900 K": 2e+16}, "fermi_level_above_the_conduction_band_bottom_eV": {"300 K": [-0.05, 0.02, 0.15, null], "600 K": [-0.16, -0.04, 0.13, null], "900 K": [-0.3, -0.12, 0.1, 0.5]}, "conductivity_mass_in_electron_masses": {"300 K": [0.35, 0.36, 0.4, null], "600 K": [0.38, 0.38, 0.42, null], "900 K": [0.41, 0.42, 0.45, 0.65]}, "seebeck_mass_in_electron_masses": {"300 K": [0.47, 0.47, 0.52, null], "600 K": [0.5, 0.5, 0.54, null], "900 K": [0.53, 0.53, 0.56, 0.77]}, "highest_power_factor_over_relaxation_time_1e10_W_per_m_K2_s": {"300 K": 3.8, "600 K": 11, "900 K": 21}, "doping_at_that_power_factor_per_cm3": {"300 K": 3e+19, "600 K": 1e+20, "900 K": 2e+20}, "seebeck_coefficient_at_that_power_factor_microvolt_per_K": {"300 K": -126, "600 K": -125, "900 K": -132}, "gap_of_these_bands_eV": 1.28}, "structure": {"cell": {"a": 4.283, "b": 16.691, "c": 7.419}, "sites": [["Ba", "4a", 0, 0.2057, 0], ["Sr", "4a", 0, 0.0317, 0.3166], ["Zn", "4a", 0, 0.4109, 0.167], ["P", "4a", 0, 0.1582, 0.594], ["P", "4a", 0, 0.4436, 0.5218]], "relaxed_in": "r²SCAN+rVV10", "starting_structure": "a calculated one, made by putting other elements into a structure from the Materials Project or the Crystallography Open Database and relaxing it with the learned potential PET-OMat"}, "ground_state": {"method": "r²SCAN+rVV10", "program": "dft", "energy_above_hull_meV_per_atom": 0, "magnetic_order": "none"}, "notes_on_the_results": {"notes": ["The bands are r²SCAN's, corrected by a fit to HSE06's own levels at 42 k-points. Near the edges the fit misses a point that is left out of it by about 4 meV, on average.", "The bands have a gap of 1.28 eV, against a gap of 0.92 eV in r²SCAN with spin–orbit coupling.", "Within 0.3 eV of their bottom, the conduction bands have minima at the zone-boundary point k = (0, 1, 0) (one valley). Here k is in the reciprocal axes of the conventional cell. Valleys with a barrier of under 15 meV between them count as one. Where two bands cross, the interpolation can make the crossing look like a valley.", "The sums count the calculated bands' states within 1.2 eV of the band edges, with BoltzTraP2's limit on the Fermi function's argument (fd._FD_XMAX) set to 60. For the second set, our script finds the mean squared velocity at each energy in bins of 0.005 meV, on up to eight randomly shifted k-meshes.", "BoltzTraP2 interpolated the bands from 305 k-points that symmetry leaves distinct, and misses further points near the edges by about 1 meV. The crystal's lattice planes lie up to 8.3 Å apart, so each k-point near a band edge was put on a line of 16 across the zone, at right angles to those planes. As a check, the sums were repeated with lines of half as many, and with a Fourier series that is smoother from one line to the next, each time with other random shifts. That changes the given tables of Seebeck coefficients and conductivities by 2% or less, with a coefficient's size taken as at least 86 μV/K and at most 500. Any that it changes by over 5%, or doesn't give, is null, as is an axis's coefficient wherever its conductivity is. So is any mass or power factor that rests on one, or itself changes by over 10%, or whose best doping isn't settled.", "The undoped values hang on the gap, and the coefficient above all on the assumption that electrons and holes have the same relaxation time. At 600 and 900 K they hold only for a perfect crystal, since a real one's defects can outnumber so few carriers. At 300 K so few carriers cross the gap that they aren't given.", "A Seebeck coefficient is also null where the Fermi level would lie over 0.5 eV beyond the gap, which wasn't calculated.", "The remaining notes are on the crystal's structure and ground state.", "At its size, the gap in r²SCAN+rVV10 is typically 20 to 40% too narrow, by our tests, and can be under half the real one."]}, "run_times": {"this_property": ["r²SCAN single point, 2 runs (10 atoms): 12 s (40 k-points) and 19 s (160 k-points) on 4 vCPUs (AMD EPYC).", "r²SCAN single point with band energies (10 atoms, 120 k-points, bands at 98 k-points): 13 s on 16 vCPUs (AMD EPYC).", "r²SCAN single point with band energies (10 atoms, 120 k-points, bands at 8 k-points): 18 s on 4 vCPUs (AMD EPYC).", "r²SCAN+SOC single point with band energies, 6 runs (10 atoms, 80 k-points): from 12 s (bands at 15 k-points) to 31 s (bands at 68 k-points) on 16 vCPUs, summing to 2.1 min.", "Gaussian-process model of a hybrid's correction to the bands, 3 runs: 1 s each on 4 vCPUs (AMD EPYC), summing to 3 s.", "HSE06+SOC single point with band energies, 2 runs (10 atoms, 36 k-points, light settings): 2.0 min (bands at 12 k-points) and 3.0 min (bands at 18 k-points) on 16 vCPUs.", "r²SCAN+SOC single point with band energies, 2 runs (10 atoms, 80 k-points, bands at 82 k-points): 83 to 87 s each on 16 vCPUs (Intel Xeon).", "BoltzTraP2, band interpolation and Boltzmann transport, 3 runs (10 atoms, 16 bands): from 19 s to 19 s (both of those: 305 irreducible k-points) on 4 vCPUs (AMD EPYC), summing to 57 s.", "BoltzTraP2, band interpolation and search for valleys (10 atoms, 16 bands, 147 irreducible k-points): 4 s on 4 vCPUs (AMD EPYC).", "Together these used 2.8 vCPU-hours."]}}